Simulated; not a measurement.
{"formula": "ZnIn6Sn2", "space_group": "C2/m", "property": "Bader charges", "method": {"name": "r²SCAN, with Bader's analysis of the density", "program": "our DFT code", "known_error": "In our tests on over 100 crystals, our DFT code's and VASP's mean charges of an element differed by 0.01 e in the median, and by about 0.3 e at most, in perchlorates, where our DFT code's match a calculation with all the electrons."}, "notes": ["Sites are numbered by element in the order of the structure's list, and are given only where an element's atoms differ by 0.05 e or more.", "A Bader charge is not an oxidation state: in a salt it's usually smaller, and in an alloy it also counts how the atoms share the space.", "Our own script averages the atoms' charges, and gives any maximum of the density on a bond between two like atoms of a non-metal or metalloid to those atoms.", "Electrons between the atoms, as in an electride, count as an atom's unless the density has a maximum there.", "The values leave out spin–orbit coupling.", "The remaining notes are on the crystal's structure and ground state.", "r²SCAN puts grey tin, the reference for Sn, about 0.1 eV per atom too far below white tin, the metal (against the real difference in Mehl et al., arXiv:2010.07168). So a metal's formation energy can be about 0.1 eV too high for each Sn atom, as our fit to measured intermetallics also finds, with a wide scatter. That changes its energy above the hull only where elemental Sn is a competing phase."], "structure": {"cell": {"a": 16.792, "b": 3.312, "c": 8.343, "beta": 98.93}, "sites": [["Zn", "2a", 0, 0, 0], ["In", "4i", 0.0927, 0, 0.6236], ["In", "4i", 0.2317, 0, 0.3293], ["In", "4i", 0.3381, 0, 0.0345], ["Sn", "4i", 0.4371, 0, 0.7298]], "relaxed_in": "r²SCAN", "starting_structure": "a calculated one from the Alexandria database"}, "values": {"mean_charges_e": {"Zn": -0.02, "In": 0.05, "Sn": -0.15}, "charges_of_unlike_sites_e": {"In1": 0.09, "In2": 0.03, "In3": 0.03}, "mean_basin_volumes_Å3": {"Zn": 18.5, "In": 26.1, "Sn": 27.1}}, "ground_state": {"method": "r²SCAN", "program": "our DFT code", "energy_above_hull_meV_per_atom": 87, "magnetic_order": "none"}, "run_times": {"this_property": ["Our DFT code, r²SCAN single point with Bader charges (9 atoms, 450 k-points): 17 s on 16 vCPUs (AMD EPYC)."]}}